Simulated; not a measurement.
{"formula": "Ti4Ir2O", "space_group": "Fd-3m", "property": "magnetic moments under pressure", "method": {"name": "r²SCAN, from cells of slightly less and more volume with the shape and atoms relaxed, at 0 K", "program": "dft", "known_error": "In our tests of r²SCAN on three strongly magnetic metals, the net moment's fall with pressure was within 12% of the measured one in two of them, but three times too small in YFe₂, and in 29 crystals whose d ln m/d ln V was 1 or more, another meta-GGA found no magnetic order in half, and typically differed by a factor of two in the rest."}, "notes": ["The values leave out spin–orbit coupling."], "caution": "The crystal's structure or ground state is in some doubt; see the notes after the results.", "values": {"log_moment_slope_with_log_volume": 3.53, "hydrostatic_bulk_modulus_GPa": 221}, "measured": ["Measured: bulk modulus 251.8 GPa."], "structure": {"origin_choice": 2, "cell": {"a": 11.614}, "sites": [["Ti", "16c", 0, 0, 0], ["Ti", "48f", 0.442, 0.125, 0.125], ["Ir", "32e", 0.2161, 0.2161, 0.2161], ["O", "16d", 0.5, 0.5, 0.5]], "relaxed_in": "r²SCAN", "starting_structure": "a guess, made by putting other elements into another crystal's structure, and relaxing or resizing it with learned potentials"}, "ground_state": {"method": "r²SCAN", "program": "dft", "energy_above_hull_meV_per_atom": 0, "magnetic_order": "ferromagnetic", "kind_of_order_is_decided_in_this_method": false}, "notes_on_the_results": {"notes": ["With 2% less and more volume (steps of 0.02 in ln V), and the shape and atoms relaxed, in the same magnetic order, the pressure changes by +4.62 and −4.24 GPa, which is a bulk modulus of 221 GPa.", "The integral of the spin density's size, which is 0.09 μB per atom, changes by −7.29% when squeezed and by +6.84% when stretched, so d ln m/d ln V is 3.53. The net moment changes by −0.040 and +0.037 μB per formula unit.", "The remaining notes are on the crystal's structure and ground state.", "The magnetic order is undecided, since the lowest states are too close to rank with confidence. DFT often gives a metal weak moments that the real one lacks, so this one's may not be real."]}, "run_times": {"this_property": ["r²SCAN relaxation in a fixed cell, 3 runs (28 atoms, 6×6×6 k-mesh, spin-polarised): from 44 s (3 steps) to 62 s (4 steps) on 16 vCPUs (AMD EPYC), summing to 2.6 min."]}}